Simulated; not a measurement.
{"guest": "H", "face": "Ti₅Si₃(0001)", "about": "H on the face and between the atoms under it. That bears on whether it gathers at the face of a growing film of Ti5Si3, or is buried in it. The face was cut from the crystal with a = 7.44, c = 5.10 Å, with Si and Ti outermost. In r²SCAN+rVV10 a thinner clean slab has a lower magnetic state, which isn't used.", "coverage": "One goes under the face while the others stay on their sites.", "method": "Plane-wave PAW DFT in VASP 6.6.1, with its usual datasets at 450 eV. rev-vdW-DF2 made the structures, from the proposals of the learned potential PET-MAD. RPBE, BEEF-vdW and r²SCAN+rVV10 are single points on those, with all lengths scaled to each one's own lattice. The face is an ideal one, in a small cell with no other defect, and energies are electronic unless they say otherwise. The slab is Ti28Si18, 12.8 Å thick with its lowest 16 atoms held, in a cell of 0.48 nm² by 26.3 Å. Its k-mesh is 3×3 for structures and 5×5 for energies, which are extrapolated from a Gaussian smearing of 0.2 eV, and have a dipole correction. The slab's runs have no spin, and each state was tested for a magnet from one start in rev-vdW-DF2. Against rev-vdW-DF2's, lengths are +1.1% in RPBE, +0.2% in BEEF-vdW, +0.0% in r²SCAN+rVV10. A depth is measured from the surface that a ball of radius 4 Å traces as it rolls over the film's nuclei. An atom is on the face where that is negative, shallow down to 2.15 Å, and deep from there to 4.3 Å.", "search": "PET-MAD relaxed 64 layers on the lone atom's sites, and DFT 4 of them. The layer is the lowest whose atoms all stay apart and on the face. The atom that goes under is PET-MAD's most weakly bound, among those whose removal moves no other by over 0.9 Å, if there are any. PET-MAD relaxed 480 starts of that atom, on the face and under it, and found 60 minima that leave the other atoms on their sites. DFT relaxed the lowest few of each zone, and also started in up to three shallow holes where PET-MAD has no minimum. A zone's state is the lowest that ended there. Any structure in which whole planes of the film had slid was set aside, even if lower, since these values are for the unfaulted film. PET-MAD then tried 96 bands between near minima, and 48 pushes of the atom. A top is the highest saddle that DFT converged on the lowest route that was found between two states, and was followed down on both sides. A route may begin at any site on the face whose depth is less than −0.8 Å, since moves along the face are taken to be easier. A lower state or route may exist, and a hop this near the face needn't have the bulk's barrier.", "known_errors": ["Our check against measurements, mostly quoted ones, had only lone atoms in pure metals, with no halogen and only two on a lattice site. It added the interstitials' zero-point energies. For the deepest H's energy against the enthalpy of solution in the bulk, in 14 cases (H), rev-vdW-DF2 was off by a mean 0.11 eV (24% of their mean size), and by 21% in the changes between them, which met our mark. The first figure is 42% in RPBE, 52% in BEEF-vdW and 23% in r²SCAN+rVV10. For the face's state against the deepest, beside the enthalpy of segregation, in 15 cases (C, S, Si and H), rev-vdW-DF2 was off by a mean 0.29 eV (23% of their mean size), and by 56% in the changes between them, which missed our mark. The first figure is 25% in RPBE, 25% in BEEF-vdW and 30% in r²SCAN+rVV10. Those on a lattice site were off by 0.70 eV (50%) and 0.75 eV (79%), against measurements that we had marked beforehand as weak.", "For the barriers against measured ones, most of which are of diffusion in the bulk and were set beside the inner hop's, in 15 cases (C, H, N and O), rev-vdW-DF2 was off by a mean 0.24 eV (18% of their mean size), and by 34% in the changes between them, which missed our mark. The first figure is 17% in RPBE, 19% in BEEF-vdW and 19% in r²SCAN+rVV10.", "In random samples, the differences between a case's states and tops moved by a mean 0.01 eV (1% of their mean size) and at most 0.10 eV, in 174 cases, with two more k-points each way in rev-vdW-DF2. Lone atoms' formation energies then moved by a mean 0.01 eV (1% of their mean size) and at most 0.14 eV, in 171 cases. The Bader charges' grid wasn't tested.", "Our DFT code, a second code with its own datasets, differed on the energies between states and tops by a mean 0.02 eV (1% of their mean size) and at most 0.14 eV, in 122 cases, and in r²SCAN+rVV10 by a mean 0.02 eV (1% of their mean size) and at most 0.15 eV, in 122 cases. It didn't repeat the formation energies.", "On lattice sites, a larger slab moved those differences in rev-vdW-DF2 by a mean 0.11 eV (13% of their mean size) and at most 0.53 eV, in 18 cases, and the formation energies by a mean 0.09 eV (5% of their mean size) and at most 0.59 eV, in 20 cases.", "Between the atoms, a larger slab moved those differences in rev-vdW-DF2 by a mean 0.08 eV (4% of their mean size) and at most 0.37 eV, in 9 cases, and the formation energies by a mean 0.05 eV (4% of their mean size) and at most 0.20 eV, in 9 cases.", "With three times the starts, on the same potential, 1 of 119 states and 1 of 15 tops were new or over 0.05 eV lower."], "states": {"on the face": {"mean_formation_energy_eV": {"from": "½ H2, in the gas", "rev-vdW-DF2": -0.38, "RPBE": -0.22, "BEEF-vdW": -0.23, "r²SCAN+rVV10": -0.41, "range": "0.19 eV, 61% of their mean size", "signs": "agree"}, "in_rev-vdW-DF2": {"depth_Å": -1.43, "height_over_the_clean_face's_outermost_atoms_Å": 0.96, "nearest_neighbours_Å": {"Si": [1.65], "H": [1.9], "Ti": [2.08]}, "nearest_other_guest_Å": 1.9, "bader_charge_e": -0.6, "largest_move_of_a_film_atom_Å": 0.23, "strain_energy_of_the_film_without_its_guests_on_the_structures_mesh_eV": 0.36, "wavenumbers_cm-1": "599 759 1364", "it_and_its_neighbours_Å": "H 0.00 0.00 0.96; Si -1.19 0.03 -0.19; H 1.81 -0.05 0.37; Ti 0.88 1.56 -0.10; H 0.26 2.76 1.26; H 2.66 1.52 0.98; H -2.97 -1.57 0.45"}}, "shallow": {"energy_over_that_on_the_face_eV": {"rev-vdW-DF2": -0.45, "RPBE": -0.36, "BEEF-vdW": -0.39, "r²SCAN+rVV10": -0.46, "range": "0.10 eV, 24% of their mean size", "signs": "agree"}, "in_rev-vdW-DF2": {"depth_Å": 0.99, "height_over_the_clean_face's_outermost_atoms_Å": -1.55, "nearest_neighbours_Å": {"Ti": [2.05, 2.13, 2.15, 2.16, 2.18, 2.42], "H": [2.16]}, "nearest_other_guest_Å": 2.16, "bader_charge_e": -0.66, "largest_move_of_a_film_atom_Å": 0.24, "strain_energy_of_the_film_without_its_guests_on_the_structures_mesh_eV": 0.32, "wavenumbers_cm-1": "702 770 904", "it_and_its_neighbours_Å": "H 0.00 0.00 -1.55; Ti 0.88 -1.53 -2.60; Ti -0.89 -1.43 -0.25; Ti 1.68 0.07 -0.20; Ti 0.88 1.65 -2.63; H -0.09 0.03 0.61; Ti -1.89 0.06 -2.63; Ti -0.93 1.69 -0.08; H -1.53 2.90 1.25; H 0.85 1.65 0.95; H 2.65 -1.43 0.43"}}, "deep": {"energy_over_that_on_the_face_eV": {"rev-vdW-DF2": -0.46, "RPBE": -0.35, "BEEF-vdW": -0.4, "r²SCAN+rVV10": -0.47, "range": "0.12 eV, 29% of their mean size", "signs": "agree"}, "in_rev-vdW-DF2": {"depth_Å": 3.31, "height_over_the_clean_face's_outermost_atoms_Å": -3.88, "nearest_neighbours_Å": {"Ti": [2.21, 2.23, 2.24, 2.24, 2.25, 2.25]}, "nearest_other_guest_Å": 4.4, "bader_charge_e": -0.66, "largest_move_of_a_film_atom_Å": 0.23, "strain_energy_of_the_film_without_its_guests_on_the_structures_mesh_eV": 0.31, "wavenumbers_cm-1": "672 690 713", "it_and_its_neighbours_Å": "H 0.00 0.00 -3.88; Ti 0.92 1.58 -2.63; Ti 1.86 0.00 -5.12; Ti -0.94 1.61 -5.11; Ti -1.86 -0.01 -2.63; Ti 0.93 -1.60 -2.60; Ti -0.94 -1.62 -5.13; H -1.48 2.84 1.24; H -0.05 -0.02 0.52; H 0.88 1.58 0.95; H 2.70 -1.51 0.43"}}}, "barriers": {"rates": "By transition-state theory for one atom, at kT/h over the highest in free energy of the top and the two states, with no tunnelling or count of equivalent paths. Only that atom vibrates, harmonically and as in rev-vdW-DF2, with modes under 50 cm⁻¹ raised to that. At a top it has the two modes across its own motion.", "°C": [200, 300, 400], "from the face to the shallow state": {"route": "PET-MAD's route has 6 saddles, of which DFT tried the highest 4. DFT tried the tops of 3 routes.", "inward": {"rev-vdW-DF2_zero_point_change_to_the_top_eV": -0.02, "rev-vdW-DF2_prefactor_at_300_°C_per_s": "8.6e+12"}, "outward": {"rev-vdW-DF2_zero_point_change_to_the_top_eV": 0.0, "rev-vdW-DF2_prefactor_at_300_°C_per_s": "8.5e+12"}, "top_in_rev-vdW-DF2": {"height_over_the_clean_face's_outermost_atoms_Å": 0.84, "nearest_neighbours_Å": {"Ti": [1.85, 1.86], "Si": [2.19], "H": [2.27, 2.27]}, "nearest_other_guest_Å": 2.27, "bader_charge_e": -0.52, "largest_move_of_a_film_atom_Å": 0.21, "strain_energy_of_the_film_without_its_guests_on_the_structures_mesh_eV": 0.33, "wavenumbers_cm-1": "963 1488", "it_and_its_neighbours_Å": "H 0.00 0.00 0.84; Ti 0.13 -1.51 -0.23; Ti 0.07 1.58 -0.13; Si -1.96 0.03 -0.14; H 1.72 -1.48 0.93; H 1.77 1.41 0.89; H -0.61 2.80 1.21; H -3.70 -1.54 0.39"}, "minima_on_its_two_sides_in_rev-vdW-DF2": {"outer": {"is": "with a further guest on another site", "depth_Å": -1.34, "eV_against_the_top_on_the_structures_mesh": -0.05}, "inner": {"is": "with a further guest on another site", "depth_Å": -0.88, "eV_against_the_top_on_the_structures_mesh": -0.35}}}, "from the shallow state to the deep state": {"route": "PET-MAD's route has 1 saddle.", "inward": {"barrier_eV": {"rev-vdW-DF2": 0.33, "RPBE": 0.31, "BEEF-vdW": 0.34, "r²SCAN+rVV10": 0.39, "range": "0.08 eV, 23% of their mean size"}, "rev-vdW-DF2_zero_point_change_to_the_top_eV": 0.03, "rev-vdW-DF2_prefactor_at_300_°C_per_s": "8.0e+12", "log10_rate_constant_per_s": {"rev-vdW-DF2": [9.0, 9.7, 10.2], "RPBE": [9.3, 9.9, 10.4], "BEEF-vdW": [8.9, 9.7, 10.1], "r²SCAN+rVV10": [8.4, 9.2, 9.8], "range": [0.9, 0.7, 0.6]}}, "outward": {"barrier_eV": {"rev-vdW-DF2": 0.34, "RPBE": 0.3, "BEEF-vdW": 0.35, "r²SCAN+rVV10": 0.4, "range": "0.10 eV, 29% of their mean size"}, "rev-vdW-DF2_zero_point_change_to_the_top_eV": 0.05, "rev-vdW-DF2_prefactor_at_300_°C_per_s": "7.0e+12", "log10_rate_constant_per_s": {"rev-vdW-DF2": [8.7, 9.4, 9.9], "RPBE": [9.1, 9.8, 10.2], "BEEF-vdW": [8.6, 9.3, 9.8], "r²SCAN+rVV10": [8.0, 8.9, 9.5], "range": [1.1, 0.9, 0.7]}}, "top_in_rev-vdW-DF2": {"depth_Å": 2.12, "height_over_the_clean_face's_outermost_atoms_Å": -2.65, "nearest_neighbours_Å": {"Ti": [1.84, 1.84, 1.84]}, "nearest_other_guest_Å": 3.12, "bader_charge_e": -0.71, "largest_move_of_a_film_atom_Å": 0.25, "strain_energy_of_the_film_without_its_guests_on_the_structures_mesh_eV": 0.32, "wavenumbers_cm-1": "1447 1468", "it_and_its_neighbours_Å": "H 0.00 0.00 -2.65; Ti 0.93 1.58 -2.60; Ti -1.84 0.00 -2.64; Ti 0.93 -1.58 -2.54; H -1.46 2.81 1.28; H -0.02 -0.03 0.47; H 0.90 1.55 0.99; H 2.75 -1.54 0.48"}, "minima_on_its_two_sides_in_rev-vdW-DF2": {"outer": {"is": "shallow", "depth_Å": 0.97, "eV_against_the_top_on_the_structures_mesh": -0.33}, "inner": {"is": "deep", "depth_Å": 3.28, "eV_against_the_top_on_the_structures_mesh": -0.33}}}}, "run_times": ["rev-vdW-DF2 single points on a crystal at several volumes in VASP (16 atoms): 1,258 s on 16 vCPUs (Intel Xeon).", "RPBE single points on a crystal at several volumes in VASP (16 atoms): 595 s on 16 vCPUs (AMD EPYC).", "BEEF-vdW single points on a crystal at several volumes in VASP (16 atoms): 1,285 s on 16 vCPUs (Intel Xeon).", "r²SCAN+rVV10 single points on a crystal at several volumes in VASP (16 atoms): 1,272 s on 16 vCPUs (Intel Xeon).", "a search with the learned potential PET-MAD, 9 runs (46 to 51 atoms): 19 to 2,872 s each on 16 vCPUs (AMD EPYC, Intel Xeon).", "rev-vdW-DF2 relaxation of a slab in VASP, with the learned potential PET-MAD choosing the steps, 16 runs (46 to 51 atoms): 601 to 1,826 s each on 16 vCPUs (AMD EPYC, Intel Xeon).", "rev-vdW-DF2 single point on a slab in VASP, with Bader's charges by critic2, 9 runs (46 to 51 atoms): 611 to 1,653 s each on 16 vCPUs (AMD EPYC, Intel Xeon).", "RPBE, BEEF-vdW and r²SCAN+rVV10 single points on a slab in VASP, 6 runs (46 to 51 atoms): 3,690 to 5,995 s each on 16 vCPUs (AMD EPYC, Intel Xeon).", "rev-vdW-DF2 test for spin in VASP (46 atoms): 6,282 s on 16 vCPUs (Intel Xeon).", "rev-vdW-DF2 test for spin, force constants of a guest, and single point without it in VASP, 5 runs (51 atoms): 1,504 to 7,819 s each on 16 vCPUs (AMD EPYC, Intel Xeon).", "rev-vdW-DF2 search for a saddle in VASP, with the learned potential PET-MAD choosing the steps, 7 runs (51 atoms): 1,180 to 2,217 s each on 16 vCPUs (AMD EPYC, Intel Xeon).", "rev-vdW-DF2 relaxations from a saddle's two sides in VASP, with the learned potential PET-MAD choosing the steps, 2 runs (51 atoms): 1,906 to 2,431 s each on 16 vCPUs (AMD EPYC, Intel Xeon).", "rev-vdW-DF2 band between two minima in VASP, with the learned potential PET-MAD choosing the steps (51 atoms): 4,383 s on 32 vCPUs (Intel Xeon).", "rev-vdW-DF2 relaxation of a molecule, and its single points in four functionals, in VASP (2 atoms): 132 s on 16 vCPUs (AMD EPYC)."]}